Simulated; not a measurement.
{"formula": "VCrFeSi", "space_group": "F-43m", "property": "plasma frequency and Fermi velocity", "method": {"name": "r²SCAN", "program": "The DFT code and BoltzTraP2 26.3.1", "known_error": "In our tests on 28 metals, its plasma frequencies missed the measured ones by 13% in the median and were mostly too high, most of all in the magnets Fe and FeSn, at 1.7 and 2.6 times the measured."}, "notes": ["BoltzTraP2 interpolated the bands from 145 irreducible k-points. The sums over the Fermi surface are at 300 K, without spin–orbit coupling. The plasma frequency is Drude's, unscreened. All electrons are taken to have one mean free path λ, which isn't calculated. Correlations that make electrons heavier are left out.", "These are the figures of the magnetic order that is given, and can change much with that order.", "The remaining notes are on the crystal's structure and ground state.", "r²SCAN puts the magnetic metals Cr, Fe and Co too low in energy beside many of their compounds, so one that has been made can seem unstable, most of all where that element is among its competing phases.", "r²SCAN can give a metal moments that are too large, or that the real one lacks, and can choose the wrong order."], "structure": {"cell": {"a": 5.663}, "sites": [["V", "4a", 0, 0, 0], ["Cr", "4c", 0.25, 0.25, 0.25], ["Fe", "4d", 0.75, 0.75, 0.75], ["Si", "4b", 0.5, 0.5, 0.5]], "relaxed_in": "r²SCAN", "starting_structure": "a calculated one from the Open Quantum Materials Database"}, "values": {"plasma_frequency_eV": 2.86, "rms_fermi_velocity_1e5_m_per_s": 2.6, "resistivity_times_mean_free_path_1e-16_ohm_m2": 17.2, "spin_polarisation_of_current_percent": -100}, "ground_state": {"method": "r²SCAN", "program": "dft", "energy_above_hull_meV_per_atom": 77, "magnetic_order": "ferrimagnetic"}, "notes_on_the_results": {"notes": ["The mean plasma frequency is 0.00 eV for the majority spin and 2.86 eV for the minority spin, which add in squares. In these sums the two spins have 0.00 and 0.53 states per eV and atom. With one relaxation time, the current's spin polarisation is 100%, in favour of the minority spin."]}, "run_times": {"this_property": ["r²SCAN single point with band energies, 3 runs (4 atoms, 17×17×17 k-mesh, spin-polarised): from 21 s (bands at 72 k-points) to 30 s (bands at 320 k-points) on 4 vCPUs (AMD EPYC), summing to 76 s.", "BoltzTraP2, band interpolation and Boltzmann transport, 2 runs (4 atoms, 8 bands): 6 s (72 irreducible k-points) and 6 s (145 irreducible k-points) on 4 vCPUs (Intel Xeon).", "Together these used 5.9 vCPU-minutes."]}}